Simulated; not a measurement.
{"formula": "Rb3GdBr2Cl4", "space_group": "C2", "property": "effective masses", "method": {"name": "r²SCAN+rVV10 without spin–orbit coupling or phonons, as the bare bands' conductivity masses, averaged over each edge's carriers at 300 K", "program": "The DFT code and BoltzTraP2 26.3.1"}, "notes": ["A carrier's mass is the harmonic mean over directions.", "The distance to the next band is the least at one k-point, among the states within 0.1 eV of the edge.", "A density-of-states mass is that of one band with both spins which would hold as many carriers.", "Spin–orbit coupling on its heavy atoms can change the masses markedly.", "The moments are held in their order, which a real crystal may have lost at 300 K. Another order, even of nearly the same energy, can halve or double a heavy mass.", "Values are capped at 50 mₑ. A heavier mass is only rough, and the interpolation's noise can make it far too light.", "Coordinates of k are in the reciprocal axes of the conventional cell.", "The remaining notes are on the crystal's structure and ground state.", "The gap of a halide in r²SCAN+rVV10 is typically 25 to 35% too narrow, by our tests.", "r²SCAN+rVV10 can choose the wrong magnetic order, or give one to a crystal that really has none."], "caution": "Some of these results are doubtful; see the notes after them.", "values": {"electron_mass_mₑ": "over 50", "electron_masses_by_direction_mₑ": {"along b": "over 50", "at 11° from a": "over 50", "at 11° from the normal to the ab plane": "over 50"}, "electron_density_of_states_mass_mₑ": 25, "effective_density_of_conduction_states_at_300_K_per_cm3": 3.2e+21, "conduction_bottom_at": "zone-boundary point k = (0.5, 0.5, −0.5)", "distance_to_the_next_conduction_band_of_its_spin_eV": 0.05, "distance_to_the_conduction_bottom_of_the_other_spin_eV": 1.12, "hole_mass_mₑ": 4.7, "hole_masses_by_direction_mₑ": {"along [101]": 1.6, "along b": "over 50", "at 3° from [10−1]": "over 50"}, "hole_density_of_states_mass_mₑ": 7.6, "effective_density_of_valence_states_at_300_K_per_cm3": 5.2e+20, "valence_top_at": "zone-boundary point k = (0, 1, 0)", "distance_to_the_next_valence_band_of_its_spin_eV": 0.13, "distance_to_the_valence_top_of_the_other_spin_eV": 0.03}, "structure": {"cell": {"a": 8.199, "b": 13.464, "c": 7.87, "beta": 114.17}, "sites": [["Rb", "2a", 0, 0, 0], ["Rb", "2a", 0, 0.3142, 0], ["Rb", "2b", 0, 0.84, 0.5], ["Gd", "2a", 0, 0.6474, 0], ["Br", "4c", 0.2301, 0.797, 0.2327], ["Cl", "4c", 0.1836, 0.657, 0.7873], ["Cl", "4c", 0.2264, 0.5064, 0.2056]], "relaxed_in": "r²SCAN+rVV10", "starting_structure": "a calculated one, made by putting other elements into a structure from the Materials Project or the Crystallography Open Database and relaxing it with the learned potential PET-OMat"}, "ground_state": {"method": "r²SCAN+rVV10", "program": "dft", "energy_above_hull_meV_per_atom": 83, "magnetic_order": "ferromagnetic", "kind_of_order_is_decided_in_this_method": false}, "notes_on_the_results": {"notes": ["Electrons, whose edge lies at the zone-boundary point k = (0.5, 0.5, −0.5): 8100 mₑ along b, 9500 at 11° from a and 14000 at 11° from the normal to the ab plane, with a harmonic mean of 10000. Their density-of-states mass, that of one band with both spins which would hold as many carriers as all their valleys do, is 25.2 mₑ. At the edge's own wavevector, the next band of its spin lies 0.06 eV higher. Among the states within 0.1 eV of the edge, that vertical distance falls to about 0.05 eV. The other spin's edge lies about 1.12 eV higher.", "Holes, whose edge lies at the zone-boundary point k = (0, 1, 0): 1.59 mₑ along [101], 190 along b and 230 at 3° from [10−1], with a harmonic mean of 4.71. Their density-of-states mass, that of one band with both spins which would hold as many carriers as all their valleys do, is 7.57 mₑ. At the edge's own wavevector, the next band of its spin lies 0.23 eV lower. Among the states within 0.1 eV of the edge, that vertical distance falls to about 0.13 eV. The other spin's edge lies about 0.03 eV lower.", "HSE06 puts the conduction bottom at zone-boundary point k = (0, 1, 0), so the electrons' masses may differ from these.", "The conduction bottom is probably gadolinium's empty 4f level, as it chiefly was in 161 of the 162 similar crystals with such heavy electrons whose edges we analysed. The electrons' masses then depend strongly on where that level falls, and in one repeat a second code's was nearly three times as heavy.", "The remaining notes are on the crystal's structure and ground state.", "The magnetic order is undecided, since the lowest states are too close to rank with confidence. The spins lie 7.9 Å or more apart and hardly couple, so they would be paramagnetic at all but the lowest temperatures."], "on_the_method": {"known_error": "We have no test on magnets or on bands as narrow as its electrons' and holes', whose masses depend strongly on the functional, and whose real carriers often hop as small polarons."}}, "run_times": {"this_property": ["r²SCAN+rVV10 single point with band energies, 6 runs (10 atoms, 180 k-points, spin-polarised): from 12 s (bands at 1 k-point) to 97 s (bands at 320 k-points) on 16 vCPUs, summing to 5.9 min.", "BoltzTraP2, band interpolation and Boltzmann transport (10 atoms, 16 bands, 303 irreducible k-points): 7 s on 4 vCPUs (AMD EPYC).", "Together these used 95 vCPU-minutes."]}}